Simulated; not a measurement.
{"formula": "CaCuO2", "space_group": "Cmcm", "property": "band gap", "method": {"name": "HSE06, without phonons or spin–orbit coupling", "program": "dft", "known_error": "In our tests on nine magnetic oxides of copper, HSE06's gap was always wider than the measured one, by 1.4 eV on average."}, "notes": ["Whether the gap is direct is judged in the zone of the magnetic cell, which is twice as large as the crystal's primitive cell and folds its bands.", "Excitations within a partly filled d shell can absorb light far below this gap.", "The remaining notes are on the crystal's structure and ground state.", "r²SCAN can choose the wrong magnetic order, or give one to a crystal that really has none."], "caution": "The crystal's structure or ground state is in some doubt; see the notes after the results.", "values": {"band_gap_eV": 3.52, "gap_type": "indirect", "least_direct_gap_eV": 3.65, "sizes_of_the_largest_moments_within_atomic_spheres_μB": {"Cu": 0.67}}, "measured": ["Measured on CaCuO2 (P4/mmm): band gap 1.5 eV.", "Measured on CaCuO2 (P4/mmm): ordered moment 0.51 μB (for Cu)."], "structure": {"cell": {"a": 3.304, "b": 15.786, "c": 3.823}, "sites": [["Ca", "4c", 0, 0.1718, 0.25], ["Cu", "4c", 0, 0.4374, 0.25], ["O", "4c", 0, 0.3168, 0.25], ["O", "4c", 0, 0.5591, 0.25]], "relaxed_in": "r²SCAN", "starting_structure": "a calculated one from the Alexandria database"}, "ground_state": {"method": "r²SCAN", "program": "dft", "energy_above_hull_meV_per_atom": 19, "band_gap_eV": 1.23, "magnetic_order": "antiferromagnetic"}, "notes_on_the_results": {"notes": ["The remaining notes are on the crystal's structure and ground state.", "Another structure of this formula, one from the Materials Project in space group P4/mmm, lies 11 meV per atom below the crystal."]}, "run_times": {"this_property": ["HSE06 single point with band energies (16 atoms, 40 k-points, bands at 8 k-points, spin-polarised): 48 s on 16 vCPUs (AMD EPYC)."]}}